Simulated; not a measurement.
{"formula": "ScCuAs2", "space_group": "P4/nmm", "property": "electric field gradients and quadrupole couplings", "method": {"name": "r²SCAN", "program": "dft", "known_error": "In our tests on 74 crystals, 83 quadrupole couplings of various elements lay typically 10% from the measured ones, and within 25% four times in five, though small ones can be far off."}, "notes": ["The gradients are for atoms at rest. Vzz is the tensor's principal value of largest size. A coupling is the size of eQVzz/h, for the isotope's tabulated quadrupole moment Q (Stone, IAEA, INDC(NDS)-0833, 2021). A site's number counts its element's sites in the structure's order."], "caution": "Some of these results are doubtful; see the notes after them.", "values": {"sites": {"Sc": {"Vzz_1e21_V_per_m2": 0.88, "asymmetry": 0.0, "isotope": "45Sc", "quadrupole_coupling_size_MHz": 4.67, "highest_NQR_line_MHz": 1.0}, "Cu": {"Vzz_1e21_V_per_m2": 1.19, "asymmetry": 0.0, "Vzz_axis": "along c", "isotope": "63Cu", "quadrupole_coupling_size_MHz": 6.32, "highest_NQR_line_MHz": 3.16}, "As1": {"Vzz_1e21_V_per_m2": -25.3, "asymmetry": 0.0, "isotope": "75As", "quadrupole_coupling_size_MHz": 190, "highest_NQR_line_MHz": 95.2}, "As2": {"Vzz_1e21_V_per_m2": 4.07, "asymmetry": 0.0, "isotope": "75As", "quadrupole_coupling_size_MHz": 30.6, "highest_NQR_line_MHz": 15.3}}}, "structure": {"origin_choice": 2, "cell": {"a": 3.758, "c": 9.562}, "sites": [["Sc", "2c", 0.25, 0.25, 0.2677], ["Cu", "2a", 0.75, 0.25, 0], ["As", "2b", 0.75, 0.25, 0.5], ["As", "2c", 0.25, 0.25, 0.83]], "relaxed_in": "r²SCAN", "starting_structure": "a calculated one from the Open Quantum Materials Database"}, "ground_state": {"method": "r²SCAN", "program": "dft", "energy_above_hull_meV_per_atom": 14, "magnetic_order": "none"}, "notes_on_the_results": {"notes": ["By Löwdin's projections, Cu's d orbitals hold 9.75 electrons, and dxy + dx²−y² − (dxz + dyz)/2 − dz² is +0.03, with z along the axis of Vzz. These counts move charge from anions to cations, so they compare only between sites with like neighbours, and to about 0.03 electron. A positive imbalance makes Vzz more positive, but uneven p orbitals, which aren't counted, often outweigh it.", "At Sc, As1 and As2, a coarser mesh of k-points may change the gradient by up to a quarter, or by 0.04 × 10²¹ V/m² where it is small."]}, "run_times": {"this_property": ["r²SCAN single point with electric field gradients (8 atoms, 2,904 k-points): 17 s on 16 vCPUs (AMD EPYC).", "r²SCAN single point with electric field gradients (8 atoms, 1,352 k-points): 28 s on 4 vCPUs (AMD EPYC).", "r²SCAN single point (8 atoms, 726 k-points): 31 s on 4 vCPUs (AMD EPYC).", "Together these used 8.5 vCPU-minutes."]}}